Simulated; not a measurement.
{"material": "amorphous Al₉₃Hf₇ oxide", "family": "amorphous high-κ oxides", "design": {"base": "Al", "second": "Hf", "second_percent": 7, "third": null, "third_percent": 0, "fourth": null, "fourth_percent": 0, "nitrogen": 0}, "nominal_atomic_percent": {"Al": 36.69, "Hf": 2.76, "O": 60.55}, "method": "The learned potential PET-MAD-S 1.6 cooled 6 melts of about 99 atoms (starting temperature 3100 to 3500 K) at 68 to 76 K/ps, with its pressure corrected to DFT's, to 45% of their starting temperature, and then to 300 K in a few ps. r²SCAN+rVV10 then relaxed each glass's atoms and volume at 0 K. Springs kept the hot anions from pairing. So fast a quench leaves more disorder than a real glass has, and the composition may really crystallise or unmix. VASP then calculated the cells in r²SCAN+rVV10 at one k-point, without spin. A cell counts as relaxed if no force is over 0.15 eV/Å. A learned potential proposes how the ions follow a strain or a field, and directions in which it slides are pinned. That can leave one cell's modulus a fifth too high. The moduli are Voigt's averages, an upper bound. Neighbours are counted within 1.32 times the cation's usual distance to its three nearest anions, and their means are over the cations. The mean bond length averages each kind of bond's median. The formation energy is from the elements' crystals and molecules, whose runs had their own cutoff and k-meshes, with no correction. The electrons' responses are plain r²SCAN's. The spectrum is of independent electrons on a finer mesh, with the empty bands raised by HSE06's shift. Tauc's line is fitted where α is 30,000 to 200,000 per cm, and no gap is given where it ends well below the cells' lowest transitions. The index is at 633 nm, from ε∞ in a finite field, with that spectrum's dispersion.", "check_against_measurements": {"summary": "Against measurements on dense films and bulk glasses of oxides and oxynitrides, this method's mean error, and its root-mean-square error in a change, were: density 1% low and 5% (45 cases); Young's modulus 18% low and 21% (29 cases); index 1% high and 3% (34 cases); dielectric constant κ 3% low and 37% (76 cases); Tauc gap 13% low and 23% (31 cases, and 1 with no value). Over amorphous materials of all sorts, they were 1% high and 2% for 50 bond lengths, and 1% high and 13% for 53 coordination numbers. No formation energy or thermal conductivity was compared.", "properties": {"density": {"bar": "met", "least_change_taken_as_resolved": "12%"}, "Young's modulus": {"bar": "missed, with an error in a change of 21% (23% among films), against a bar of 11% and 64% for predicting no change", "least_change_taken_as_resolved": "26%"}, "refractive index": {"bar": "missed, with an error in a change of 4.1% among films, against a bar of 3.5% and 19% for predicting no change", "least_change_taken_as_resolved": "7%"}, "dielectric constant κ": {"bar": "missed, with an error in a change of 37% (45% among films), against a bar of 15% and 90% for predicting no change", "least_change_taken_as_resolved": "57%"}, "Tauc gap": {"bar": "missed, with an error in a change of 23%, against a bar of 9% and 39% for predicting no change", "least_change_taken_as_resolved": "26%"}, "mean bond length": {"bar": "missed, with an error in a change of 2.7% among films, against a bar of 2% and 22% for predicting no change", "least_change_taken_as_resolved": "4%"}, "mean coordination number": {"bar": "missed, with an error in a change of 13% (15% among films), against a bar of 10% and 69% for predicting no change", "least_change_taken_as_resolved": "17%"}}}, "density_g_per_cm3": {"mean": 3.782, "standard_error": 0.046, "cells": 6}, "youngs_modulus_gpa": {"mean": 158.242, "standard_error": 5.489, "cells": 6}, "refractive_index": {"mean": 1.719, "standard_error": 0.006, "cells": 4}, "static_dielectric_constant": {"mean": 9.624, "standard_error": 0.583, "cells": 4}, "tauc_gap_ev": {"mean": 5.892, "standard_error": 0.063, "cells": 4}, "mean_coordination": {"mean": 4.689, "standard_error": 0.041, "cells": 6}, "mean_bond_length_angstrom": {"mean": 1.839, "standard_error": 0.004, "cells": 6}, "formation_energy_ev_per_atom": {"mean": -3.251, "standard_error": 0.003, "cells": 6}, "reuss_lower_bound_on_youngs_modulus_gpa": 148.964, "neighbours": {"Al": {"O": {"number": 4.573, "median_distance_angstrom": 1.811}}, "Hf": {"O": {"number": 6.176, "median_distance_angstrom": 2.099}}, "O": {"Al": {"number": 2.762, "median_distance_angstrom": 1.811}, "Hf": {"number": 0.291, "median_distance_angstrom": 2.099}}}, "spectrum": {"note": "Near and below the gap it includes the defect states that so fast a quench leaves.", "photon_energy_ev": [4.9, 5.4, 5.9, 6.4, 6.9, 7.4, 7.9, 8.4, 8.9], "epsilon_2": [0.0, 0.001, 0.036, 0.125, 0.337, 0.66, 1.101, 1.385, 1.528]}, "notes_on_the_results": {"remarks": ["HSE06's highest filled and lowest empty levels at Γ, which may be a defect's, lie 5.51, 5.49, 5.39, 5.61 eV apart in the cells. It puts the six levels on each side of the gap 1.20 eV further apart, on average, than r²SCAN does.", "Tauc's line is fitted to the cells' mean r²SCAN spectrum of independent electrons, raised by that much, where α is 30,000 to 200,000 cm⁻¹. α first reaches 10,000 cm⁻¹ at 6.15 eV and 100,000 cm⁻¹ at 7.25 eV.", "The cells' own indices are 1.732, 1.719, 1.703, 1.722, and those cells' mean density is 3.798 g/cm³."]}, "run_times": ["melt and quench on the learned potential PET-MAD-S 1.6 (with VASP's single points, to correct its pressure), 6 runs (99 to 101 atoms): 2,658 to 2,806 s each on 4 vCPUs (Intel Xeon).", "r²SCAN+rVV10 relaxation in VASP, 6 runs (99 to 101 atoms): 201 to 369 s each on 16 vCPUs (AMD EPYC, Intel Xeon).", "r²SCAN response to a field in VASP, 4 runs (99 to 101 atoms): 625 to 837 s each on 16 vCPUs (AMD EPYC, Intel Xeon).", "r²SCAN+rVV10 force constants in VASP, 4 runs (99 to 101 atoms): 430 to 597 s each on 16 vCPUs (AMD EPYC).", "r²SCAN+rVV10 elastic constants in VASP, 6 runs (99 to 101 atoms): 553 to 894 s each on 16 vCPUs (AMD EPYC, Intel Xeon).", "HSE06 levels in VASP, 4 runs (99 to 101 atoms): 108 to 145 s each on 16 vCPUs (AMD EPYC, Intel Xeon).", "r²SCAN optical spectrum in VASP, 4 runs (99 to 101 atoms): 299 to 478 s each on 16 vCPUs (AMD EPYC, Intel Xeon)."]}